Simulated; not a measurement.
{"formula": "Na3CeZr2S6", "space_group": "C2/m", "property": "altermagnetism and spin splitting", "method": {"name": "r²SCAN", "program": "dft", "known_error": "Its classing of a given order agreed with a second analysis for all 137 antiferromagnets in our tests, so it is as sure as the calculated order and structure."}, "notes": ["These values belong to the calculated collinear order, which may well not be the real one, and another order would have others.", "The remaining notes are on the crystal's structure and ground state.", "r²SCAN leaves the 4f electron of trivalent Ce at the Fermi level, which can make an insulator a metal. A partly filled 4f shell has several states in r²SCAN, and a calculation can end in one that is up to 0.1 eV per atom above the lowest.", "r²SCAN can give a metal moments that are too large, or that the real one lacks, and can choose the wrong order."], "structure": {"cell": {"a": 6.724, "b": 11.48, "c": 7.049, "beta": 108.25}, "sites": [["Na", "2a", 0, 0, 0], ["Na", "4g", 0, 0.335, 0], ["Ce", "2d", 0, 0.5, 0.5], ["Zr", "4h", 0, 0.1603, 0.5], ["S", "4i", 0.2276, 0, 0.7334], ["S", "8j", 0.2462, 0.177, 0.2748]], "relaxed_in": "r²SCAN", "starting_structure": "a calculated one from the Alexandria database"}, "values": {"is_altermagnet": false, "largest_spin_moment_within_a_sphere_μB": 1.02}, "ground_state": {"method": "r²SCAN", "program": "dft", "energy_above_hull_meV_per_atom": 51, "magnetic_order": "antiferromagnetic"}, "notes_on_the_results": {"notes": ["In the calculated order, spins are parallel out to 6.72 Å, and opposed in all of the Ce–Ce pairs at 7.05 Å and in all at 8.08 Å. The real crystal's pattern can be another.", "It isn't an altermagnet, since a translation takes one spin's atoms to the other's, which makes the two spins' bands the same at every k-point. None of the orders that were searched is one."]}}